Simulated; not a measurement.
{"formula": "RbAg2Br3", "space_group": "Cmcm", "property": "Bader charges", "method": {"name": "r²SCAN+rVV10, with Bader's analysis of the density", "program": "our DFT code", "known_error": "In our tests on over 100 crystals, our DFT code's and VASP's mean charges of an element differed by 0.01 e in the median, and by about 0.3 e at most, in perchlorates, where our DFT code's match a calculation with all the electrons."}, "notes": ["A Bader charge is not an oxidation state: in a salt it's usually smaller, and in an alloy it also counts how the atoms share the space.", "Our own script averages the atoms' charges, and gives any maximum of the density on a bond between two like atoms of a non-metal or metalloid to those atoms.", "The remaining notes are on the crystal's structure and ground state.", "r²SCAN+rVV10 puts Cu's and Ag's filled d levels too high, so such a compound's gap is typically 1 to 2 eV too narrow, and can close."], "values": {"mean_charges_e": {"Rb": 0.87, "Ag": 0.42, "Br": -0.57}, "mean_basin_volumes_Å3": {"Rb": 29.4, "Ag": 22.4, "Br": 36.4}}, "structure": {"cell": {"a": 10.034, "b": 13.369, "c": 5.64}, "sites": [["Rb", "4c", 0, 0.2175, 0.25], ["Ag", "8e", 0.3094, 0, 0], ["Br", "4c", 0, 0.6139, 0.25], ["Br", "8g", 0.1969, 0.8553, 0.25]], "relaxed_in": "r²SCAN+rVV10", "starting_structure": "a calculated one from the Alexandria database"}, "ground_state": {"method": "r²SCAN+rVV10", "program": "our DFT code", "energy_above_hull_meV_per_atom": 40, "magnetic_order": "none"}, "notes_on_the_results": {"notes": ["The basins leave out 3% of the cell, where the density is under 0.001 electrons per bohr³."]}, "run_times": {"this_property": ["Our DFT code, r²SCAN+rVV10 single point with Bader charges (12 atoms, 120 k-points): 40 s on 4 vCPUs (Intel Xeon)."]}}